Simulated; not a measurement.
{"title": "Selective deposition: binding and first reactions of Ru(cymene)(chd) [(1,3-cyclohexadiene)(p-cymene)ruthenium] on amorphous HfO₂ with 6.7 OH per nm²", "notation": "A star marks what is bound to the surface. ·H marks a molecule or ligand that has taken up a hydrogen. cymene is p-cymene and chd is 1,3-cyclohexadiene.", "series": [{"series": "Selective deposition: Ru(cymene)(chd) [(1,3-cyclohexadiene)(p-cymene)ruthenium] on each surface", "what_changes": "the surface"}, {"series": "Selective deposition: each precursor on amorphous HfO₂ with 6.7 OH per nm²", "what_changes": "the precursor"}], "method": {"slab": "The slab was cut from a glass that the learned potential PET-MAD-S 1.6 quenched from the melt, and that r²SCAN+rVV10 relaxed to zero stress. Its lower part is held, and carries three split water molecules. That potential placed the water, and annealed the slab, and r²SCAN+rVV10 then chose among several forms. For this record DFT relaxed all but the 49 held atoms of the slab's 105 (Hf₂₈H₁₄O₆₃), in a periodic cell of 11.05 by 10.82 Å at 92° (1.19 nm²) that is 35 Å high.", "dft": "Plane-wave PAW DFT, with a cutoff of 540 eV (around which the plane waves fade out), the Γ point alone, Gaussian smearing of 0.01 eV and a dipole correction. Each gas is one molecule in a box, at the same cutoff. Structures were converged on r²SCAN+rVV10's own forces, to 0.03 eV/Å unless a doubt says otherwise, by our optimiser, in which a learned potential only chooses the next point. Each energy is then a single point with a search for lower electronic states, magnetic ones included. The values in HSE06-D3(BJ), optB88-vdW, rev-vdW-DF2 and ωB97M-V are such single points on r²SCAN+rVV10's structures, and not those methods' own minima or saddles. ωB97M-V was run only where r²SCAN+rVV10 gives the slab a gap of over 1.2 eV in all the states concerned.", "search_for_poses": "Poses of the whole molecule were proposed by the learned potential PET-MAD-S 1.6.0 and another learned potential, from 240 starts and by brief heating. DFT relaxed 7 of the lowest. The bound state is the lowest that stayed whole, of those and of the reactions' own starts, and a lower one may exist.", "search_for_reactions": "The sorts of reaction were chosen by rule, from the molecule's groups and the face's sites. Each was searched with the potential PET-MAD (PET-MAD-S 1.6, learned from r²SCAN without spin), with D3(BJ) added, from many docked starts at a few sites of each kind and from the lowest poses, by climbing from half-made bonds and by driving them. A second search with a learned potential proposed further paths. DFT followed the likeliest paths of the likeliest sorts, going by their tops and by how firmly their products are held. A product is its own path's, and a lower one may lie at another site. A saddle has a negative curvature in DFT, and was followed down on both sides. No barrier was searched for between the gas, the bound state and a path's own start. A lower path, or another reaction altogether, may exist.", "warnings": "The optimiser's points go through the program's interface for dynamics, which can warn of a trajectory's energy whenever the search jumps to an unrelated structure. A real change of electronic state at a given structure shows against its single point, and is then listed as a doubt.", "states": "All of these are r²SCAN+rVV10's, unless a key names another method. An atom's number is its place in the cell, and a bonded neighbour is any atom within about 1.3 times the sum of the covalent radii, which at a saddle can be a mere contact. Energies count from the surface before the step, with any arriving gas far away. An imaginary wavenumber is from DFT's curvature along a direction that the optimiser's model gave, so its size is a lower limit. A slab's gap and edges are those of the whole thin slab at its k-points, surface states and underside included, so they aren't the material's own. Where a molecule has no bound empty level, its LUMO is a state of its box. The dipole is the whole cell's, and is positive where its positive end is on top. Lists of vibrations hold the other atoms still, and so can give a smaller imaginary one. Positions are those of the molecule and the atoms that hold it, with the vacuum along +z."}, "known_errors": ["This method's transition states missed our check against measurements: r²SCAN+rVV10 put 18 of 19, mostly of small molecules on silicon and metals, lower against the gas than experiments do, and was off by 0.38 eV on average (76% of their mean size, or 3.7 decades in a rate at 250 °C), and rev-vdW-DF2 by 0.30 eV (59%). A second check judged r²SCAN+rVV10's mean errors by pass marks that we fixed beforehand. Its measurements are mostly of small molecules, and its desorptions mostly of weakly bound ones, near 200 K. The 55 free-energy barriers to desorption from metals were 22% off, mostly too high, which passes, but is no better than guessing one value for all (rev-vdW-DF2 was 30% off, mostly too low, and misses). Without Au and Ag r²SCAN+rVV10's error is 32%, which would miss. The 31 on bare oxides and graphite were 18% off, which passes (rev-vdW-DF2 was 29% off, and misses). The 20 prefactors of desorption were 1.5 decades off, mostly too high, which only just passes, but is no better than guessing one value for all. The 16 free-energy barriers to a first reaction on metals were 26% off, mostly too low, which misses (rev-vdW-DF2 was 26% off, mostly too low, and misses). The 14 free-energy barriers to a layer's decomposition on metals were 51% off, mostly too high, which misses, and is no better than guessing one value for all (rev-vdW-DF2 was 50% off, and misses). The worst was four times too high, in a perfect layer that left its fragments no free site, and 3 more layers gave no value. The 10 chances that a precursor reacts at a collision were 4.2 decades off, too high in 8, which misses, and is no better than guessing one value for all (rev-vdW-DF2 was 4.0 decades off, too high in 8, and misses). About half of those references are our estimates from the dose that saturates a face, whereas the calculation is for its best site. The 12 chances that H₂ or CH₄ reacts at a collision with a metal were 1.6 decades off, too high in 12, which passes (rev-vdW-DF2 was 1.0 decades off, too high in 10, and passes). The 43 full layers' densities were 27% off, which misses. On metals the outcome was right for 42 of 43 molecules that react on heating, and 18 of 27 that leave whole, which misses. Another 5 of its slowest cases hadn't ended. No rate was checked for a precursor of Mo, Ru or Hf, on a native oxide, or for any precursor on a layer.", "In r²SCAN+rVV10, 39 bound states moved by 0.02 eV on average (1% of the binding), and by 0.2 eV at most. The tops of 34 fastest reactions moved by 0.11 eV (11% of the barrier): four were lower by 0.1 to 0.5 eV, and three were higher, the worst by 0.8 and 1.2 eV. Once a slower reaction's top fell by 0.5 eV, which made it the fastest. Both searches share their potentials and their rules for sites, so they can miss the same path.", "Outside the rates, energies are electronic ones, extrapolated to no smearing, with no zero-point, thermal or entropy terms and no spin–orbit coupling. They hold for this slab and coverage, and the slab's size wasn't varied for this case.", "The face is one ideal slab, without steps, defects or impurities other than any that its description names, and it carries one such molecule in each cell.", "These are calculated steps on ideal slabs, and no forecast of whether or where a film grows, even where the methods agree. A rule that we built on such steps called 22 of 50 published cases of selective deposition rightly (44%), where always saying “no selectivity” gets 25."], "doubts": ["This is one patch of 1.2 nm² of one glass, whose sites differ from each other and from other patches'."], "binding": {"value": {"quantity": "adsorption energy, which is negative where it binds. With its sign turned it's the barrier to desorption, if none lies in the way of adsorption", "eV": {"r²SCAN+rVV10": -1.44, "HSE06-D3(BJ)": -1.77, "optB88-vdW": -1.6, "rev-vdW-DF2": -1.16, "ωB97M-V": -1.61}, "agreement": "The slab's 5 methods with dispersion agree on the sign, and span 0.61 eV, or 42% of r²SCAN+rVV10's value."}, "relaxed_poses_above_the_lowest_in_r²SCAN+rVV10_eV": "0.00, 0.06, 0.06, 0.06, 0.09, 0.17, 0.21. These are the relaxations' own energies, before any search for a lower magnetic state.", "held_by": "no bond or hydrogen bond, going by distances", "shortest_distances_Å": {"its H to the face's Hf": 2.87}, "states": {"the surface alone": {"bonded_neighbours_Å": {"Hf73": "O59 1.95, O63 2.05, O76 2.08, O77 2.09, O66 2.20, O67 2.23", "H99": "O72 0.96"}, "bader_charges_e": {"Hf73": 2.67, "H99": 0.59}, "gap_eV": {"r²SCAN+rVV10": 4.29, "HSE06-D3(BJ)": 5.31}, "band_edges_from_the_vacuum_eV": {"r²SCAN+rVV10": {"highest_filled": -5.69, "lowest_empty": -1.4}, "HSE06-D3(BJ)": {"highest_filled": -6.39, "lowest_empty": -1.07}}, "dipole_e_Å": 0.45}, "the free molecule": {"bonded_neighbours_Å": {"Ru106": "10 C at 2.12 to 2.25", "C132": "H140 1.09, H139 1.10, C133 1.52, C131 1.53", "H138": "C131 1.09"}, "bader_charges_e": {"Ru106": 0.67, "C132": 0.08, "H138": -0.03}, "homo_lumo_gap_eV": {"r²SCAN+rVV10": 3.69, "HSE06-D3(BJ)": 4.35}}, "the bound molecule": {"bonded_neighbours_Å": {"Hf73": "O59 1.96, O63 2.05, O76 2.08, O77 2.10, O66 2.20, O67 2.23", "H99": "O72 0.96", "Ru106": "10 C at 2.13 to 2.24", "C132": "H140 1.10, H139 1.10, C133 1.52, C131 1.53", "H138": "C131 1.10"}, "bader_charges_e": {"Hf73": 2.67, "H99": 0.6, "Ru106": 0.68, "C132": 0.05, "H138": -0.05, "sum over the atoms from the gas": 0.0}, "gap_eV": {"r²SCAN+rVV10": 3.09, "HSE06-D3(BJ)": 3.93}, "dipole_e_Å": 0.51}}, "vibrations": {"method": "r²SCAN+rVV10, harmonic, with imaginary wavenumbers written as negative", "moving_atoms": "C16H22Ru", "zero_point_energy_less_the_reactants_eV": 0.02, "wavenumbers_per_cm": [3187, 3176, 3158, 3151, 3148, 3116, 3110, 3101, 3100, 3098, 3083, 3076, 3074, 3064, 3013, 3012, 3009, 3002, 2997, 2992, 2972, 2900, 1550, 1509, 1503, 1500, 1493, 1485, 1481, 1477, 1473, 1468, 1464, 1439, 1435, 1409, 1405, 1398, 1396, 1391, 1372, 1339, 1333, 1322, 1320, 1294, 1264, 1257, 1230, 1217, 1189, 1173, 1163, 1141, 1128, 1110, 1105, 1070, 1064, 1050, 1045, 1018, 1013, 1006, 990, 967, 965, 937, 929, 919, 910, 898, 896, 883, 865, 854, 848, 829, 810, 804, 687, 678, 656, 631, 589, 566, 530, 519, 458, 453, 440, 420, 409, 394, 387, 366, 337, 313, 291, 289, 264, 231, 193, 179, 174, 158, 134, 109, 88, 74, 70, 61, 57, 49, 41, 29, 18]}, "positions_Å": "O59 -4.05 -0.36 13.50; O63 -2.19 1.73 14.27; O66 -4.49 1.86 15.08; O67 -2.80 -2.06 14.84; O72 -6.04 2.80 17.60; Hf73 -3.13 0.13 15.15; O76 -1.11 -0.30 15.40; O77 -4.52 -0.12 16.70; H99 -5.43 2.85 18.35; Ru106 -0.41 2.00 19.55; C107 -2.77 -1.19 19.68; C108 -1.48 -1.21 18.88; C109 -0.88 -2.62 18.84; C110 -0.44 -0.23 19.38; C111 0.53 0.30 18.48; C112 1.56 1.15 18.93; C113 1.65 1.56 20.29; C114 2.73 2.49 20.74; C115 0.72 1.00 21.20; C116 -0.31 0.14 20.75; H117 -2.63 -1.59 20.69; H118 -3.51 -1.83 19.18; H119 -3.18 -0.18 19.76; H120 -1.71 -0.91 17.85; H121 -0.60 -2.94 19.84; H122 -1.61 -3.32 18.43; H123 0.02 -2.65 18.21; H124 0.43 0.08 17.42; H125 2.23 1.62 18.21; H126 2.40 3.10 21.58; H127 3.04 3.14 19.92; H128 3.61 1.93 21.07; H129 0.75 1.29 22.25; H130 -1.06 -0.19 21.46; C131 -2.82 2.82 17.90; C132 -3.36 2.84 19.34; C133 -2.21 2.87 20.33; C134 -1.20 3.88 20.16; C135 -0.73 3.99 18.82; C136 -1.32 3.06 17.91; H137 -3.33 3.54 17.25; H138 -3.01 1.83 17.47; H139 -4.00 3.73 19.50; H140 -3.98 1.96 19.53; H141 -2.49 2.63 21.36; H142 -0.77 4.45 20.97; H143 0.05 4.70 18.56; H144 -0.86 2.98 16.93"}, "reactions": [{"sort": "addition of the face's O–H to its chd ligand and its Ru", "equation": "O–H* + Ru(cymene)(chd) → O–Ru(cymene)(chd·H)*", "reacting_bonds": {"where_the_path's_search_began": "at an OH bonded to two Hf, with that group's own hydrogen", "bonds_to_form": ["H99–C133", "Ru106–O72"], "bonds_to_break": ["O72–H99"], "bonds_free_to_break_or_stay": ["Ru106–C133"]}, "outcome": "Two saddles were found on the path.", "values": [{"quantity": "barrier, from the bound molecule to the highest saddle", "eV": {"r²SCAN+rVV10": 1.1, "HSE06-D3(BJ)": 1.32, "optB88-vdW": 1.12, "rev-vdW-DF2": 1.08, "ωB97M-V": 1.29}, "agreement": "The slab's 5 methods with dispersion span 0.24 eV, or 22% of r²SCAN+rVV10's value."}, {"quantity": "energy of the highest saddle, from the reactants apart", "eV": {"r²SCAN+rVV10": -0.34, "HSE06-D3(BJ)": -0.44, "optB88-vdW": -0.48, "rev-vdW-DF2": -0.08, "ωB97M-V": -0.32}, "agreement": "The slab's 5 methods with dispersion agree on the sign, and span 0.40 eV, or 118% of r²SCAN+rVV10's value."}, {"quantity": "reaction energy with all the products on the surface, from the reactants apart", "eV": {"r²SCAN+rVV10": -1.09, "HSE06-D3(BJ)": -1.07, "optB88-vdW": -1.23, "rev-vdW-DF2": -0.76, "ωB97M-V": -1.1}, "agreement": "The slab's 5 methods with dispersion agree on the sign, and span 0.47 eV, or 43% of r²SCAN+rVV10's value."}], "states": [{"state": "the path's start", "is": "a minimum", "energy_eV": -1.31, "lengths_Å": {"H99–C133": 2.93, "Ru106–O72": 3.56, "O72–H99": 0.98, "Ru106–C133": 2.19}, "bonded_neighbours_Å": {"O72": "H99 0.98, Hf74 2.11, Hf55 2.17", "H99": "O72 0.98", "Ru106": "10 C at 2.12 to 2.25", "C133": "H141 1.09, C134 1.43, C132 1.52, Ru106 2.19"}, "bader_charges_e": {"O72": -1.33, "H99": 0.58, "Ru106": 0.63, "C133": -0.13, "sum over the atoms from the gas": 0.04}, "gap_eV": {"r²SCAN+rVV10": 3.51, "HSE06-D3(BJ)": 4.23}, "dipole_e_Å": 0.78}, {"state": "saddle 1", "is": "a saddle", "energy_eV": -0.34, "lengths_Å": {"H99–C133": 1.38, "Ru106–O72": 3.22, "O72–H99": 1.45, "Ru106–C133": 2.3}, "angles_deg": {"O72–H99–C133": 145, "Ru106–C133–H99": 62, "H99–O72–Ru106": 29, "C133–Ru106–O72": 56}, "imaginary_wavenumber_per_cm": 1072, "bonded_neighbours_Å": {"O72": "Hf74 2.04, Hf55 2.07", "H99": "C133 1.38", "Ru106": "10 C at 2.10 to 2.30", "C133": "H141 1.09, H99 1.38, C134 1.47, C132 1.53, Ru106 2.30"}, "bader_charges_e": {"O72": -1.31, "H99": 0.3, "Ru106": 0.74, "C133": -0.19, "sum over the atoms from the gas": 0.46}, "gap_eV": {"r²SCAN+rVV10": 2.99, "HSE06-D3(BJ)": 4.13}, "dipole_e_Å": 1.37}, {"state": "intermediate 1", "is": "a minimum", "energy_eV": -0.67, "lengths_Å": {"H99–C133": 1.2, "Ru106–O72": 3.69, "O72–H99": 2.75, "Ru106–C133": 2.36}, "other_bonds_since_the_reactants": "Hf24–O51 and H99–Ru106 formed, and O51–Hf55 parted"}, {"state": "saddle 2", "is": "a saddle", "energy_eV": -0.38, "lengths_Å": {"H99–C133": 1.12, "Ru106–O72": 3.04, "O72–H99": 2.11, "Ru106–C133": 2.73}, "angles_deg": {"O72–H99–C133": 166, "Ru106–C133–H99": 64, "H99–O72–Ru106": 53, "C133–Ru106–O72": 67}, "imaginary_wavenumber_per_cm": 81, "bonded_neighbours_Å": {"O72": "Hf74 2.01, Hf55 2.03", "H99": "C133 1.12", "Ru106": "9 C at 2.10 to 2.31", "C133": "H141 1.09, H99 1.12, C134 1.51, C132 1.53"}, "bader_charges_e": {"O72": -1.33, "H99": 0.07, "Ru106": 0.81, "C133": -0.01, "sum over the atoms from the gas": 0.77}, "gap_eV": {"r²SCAN+rVV10": 1.82, "HSE06-D3(BJ)": 3.01}, "dipole_e_Å": 1.56, "other_bonds_since_the_reactants": "O51–Hf55 parted"}, {"state": "the path's end", "is": "a minimum", "energy_eV": -1.09, "lengths_Å": {"H99–C133": 1.09, "Ru106–O72": 2.14, "O72–H99": 2.55, "Ru106–C133": 3.21}, "bonded_neighbours_Å": {"O72": "Hf74 2.07, Hf55 2.15, Ru106 2.14", "H99": "C133 1.09", "Ru106": "9 C at 2.09 to 2.32, O72 2.14", "C133": "H99 1.09, H141 1.10, C134 1.52, C132 1.52"}, "bader_charges_e": {"O72": -1.29, "H99": 0.03, "Ru106": 0.89, "C133": 0.05, "sum over the atoms from the gas": 0.67}, "gap_eV": {"r²SCAN+rVV10": 3.01, "HSE06-D3(BJ)": 3.98}, "dipole_e_Å": 1.22}], "vibrations_at_its_top": {"method": "r²SCAN+rVV10, harmonic, with imaginary wavenumbers written as negative", "moving_atoms": "C16H23ORu", "zero_point_energy_less_the_reactants_eV": -0.06, "wavenumbers_per_cm": [3178, 3175, 3163, 3153, 3149, 3138, 3118, 3109, 3109, 3107, 3091, 3086, 3080, 3076, 3075, 3054, 3029, 3013, 3011, 2995, 2993, 2984, 1546, 1529, 1508, 1502, 1497, 1484, 1483, 1481, 1476, 1474, 1473, 1449, 1439, 1407, 1404, 1404, 1397, 1387, 1377, 1363, 1355, 1343, 1332, 1314, 1296, 1293, 1250, 1232, 1223, 1215, 1178, 1171, 1157, 1139, 1127, 1107, 1100, 1074, 1067, 1050, 1036, 1028, 1018, 999, 995, 977, 973, 947, 933, 929, 926, 920, 898, 893, 878, 864, 853, 837, 818, 769, 697, 682, 642, 638, 599, 577, 566, 530, 515, 508, 480, 449, 445, 426, 409, 392, 371, 353, 343, 311, 296, 287, 264, 249, 229, 203, 195, 185, 175, 164, 117, 114, 100, 69, 60, 56, 39, 26, 23, -22, -1072]}, "positions_Å": {"saddle 1": "Hf55 4.22 4.73 16.86; O72 5.11 2.94 17.38; Hf74 4.90 1.46 15.99; H99 6.28 2.98 18.24; Ru106 6.61 2.26 20.14; C107 4.67 -2.07 20.30; C108 5.86 -1.17 19.97; C109 7.16 -1.79 20.47; C110 5.59 0.23 20.48; C111 6.17 0.78 21.67; C112 5.79 2.07 22.14; C113 4.85 2.88 21.44; C114 4.43 4.22 21.94; C115 4.37 2.37 20.22; C116 4.73 1.07 19.76; H117 4.54 -2.16 21.39; H118 4.84 -3.07 19.90; H119 3.74 -1.67 19.88; H120 5.92 -1.09 18.89; H121 7.14 -1.98 21.54; H122 7.32 -2.74 19.95; H123 8.02 -1.15 20.24; H124 6.92 0.23 22.21; H125 6.25 2.46 23.05; H126 4.14 4.87 21.12; H127 5.23 4.70 22.50; H128 3.57 4.12 22.62; H129 3.75 2.98 19.58; H130 4.35 0.71 18.81; C131 8.98 1.62 18.33; C132 8.55 2.93 17.66; C133 7.48 3.62 18.50; C134 7.87 3.91 19.88; C135 8.61 2.89 20.52; C136 8.68 1.66 19.81; H137 10.05 1.43 18.16; H138 8.45 0.77 17.90; H139 9.41 3.61 17.58; H140 8.18 2.77 16.65; H141 7.06 4.49 17.99; H142 7.70 4.88 20.34; H143 8.93 3.00 21.56; H144 9.03 0.80 20.37", "the path's end": "Hf55 4.24 4.61 16.80; O72 5.24 2.85 17.55; Hf74 4.95 1.36 16.14; H99 7.18 4.50 17.65; Ru106 5.73 2.36 19.57; C107 3.25 -1.64 20.44; C108 4.45 -0.96 19.76; C109 5.72 -1.75 20.02; C110 4.50 0.49 20.19; C111 5.41 0.98 21.18; C112 5.31 2.31 21.68; C113 4.35 3.24 21.17; C114 4.25 4.63 21.71; C115 3.56 2.79 20.11; C116 3.64 1.45 19.64; H117 3.37 -1.63 21.53; H118 3.17 -2.68 20.13; H119 2.31 -1.13 20.20; H120 4.26 -0.97 18.68; H121 5.94 -1.82 21.09; H122 5.61 -2.76 19.64; H123 6.58 -1.30 19.52; H124 6.18 0.33 21.58; H125 6.00 2.65 22.45; H126 3.94 5.32 20.92; H127 5.20 4.97 22.11; H128 3.51 4.67 22.51; H129 2.92 3.48 19.58; H130 3.02 1.19 18.79; C131 8.35 2.01 17.73; C132 8.99 3.39 17.87; C133 7.95 4.36 18.41; C134 7.37 3.82 19.71; C135 7.74 2.50 20.11; C136 7.73 1.57 19.04; H137 9.10 1.27 17.43; H138 7.60 2.10 16.94; H139 9.85 3.33 18.56; H140 9.36 3.72 16.90; H141 8.39 5.34 18.60; H142 7.22 4.55 20.50; H143 7.91 2.22 21.15; H144 7.84 0.52 19.29"}}, {"sort": "addition of the face's O–H to its cymene ligand and its Ru", "equation": "O–H* + Ru(cymene)(chd) → O–Ru(chd)(cymene·H)*", "reacting_bonds": {"where_the_path's_search_began": "at an OH bonded to one Hf, with that group's own hydrogen", "bonds_to_form": ["H104–C111", "Ru106–O103"], "bonds_to_break": ["O103–H104"], "bonds_free_to_break_or_stay": ["Ru106–C111"]}, "outcome": "Three saddles were found on the path.", "values": [{"quantity": "barrier, from the bound molecule to the highest saddle", "eV": {"r²SCAN+rVV10": 1.56, "HSE06-D3(BJ)": 1.97, "optB88-vdW": 1.53, "rev-vdW-DF2": 1.51, "ωB97M-V": 2.22}, "agreement": "The slab's 5 methods with dispersion span 0.71 eV, or 46% of r²SCAN+rVV10's value."}, {"quantity": "energy of the highest saddle, from the reactants apart", "eV": {"r²SCAN+rVV10": 0.12, "HSE06-D3(BJ)": 0.2, "optB88-vdW": -0.07, "rev-vdW-DF2": 0.35, "ωB97M-V": 0.6}, "agreement": "The slab's 5 methods with dispersion disagree on the sign, and span 0.67 eV, or 558% of r²SCAN+rVV10's value."}, {"quantity": "reaction energy with all the products on the surface, from the reactants apart", "eV": {"r²SCAN+rVV10": -0.3, "HSE06-D3(BJ)": -0.2, "optB88-vdW": -0.49, "rev-vdW-DF2": -0.08, "ωB97M-V": -0.17}, "agreement": "The slab's 5 methods with dispersion agree on the sign, and span 0.41 eV, or 137% of r²SCAN+rVV10's value."}], "notes": ["Where two minima follow each other on the path, the saddle between them wasn't located. They can differ in conformation or in bonding."], "states": [{"state": "saddle 3", "is": "a saddle", "energy_eV": 0.12, "lengths_Å": {"H104–C111": 1.3, "Ru106–O103": 2.02, "O103–H104": 1.33, "Ru106–C111": 3.24}, "angles_deg": {"O103–H104–C111": 156, "Ru106–C111–H104": 51, "H104–O103–Ru106": 101, "C111–Ru106–O103": 53}, "imaginary_wavenumber_per_cm": 957, "bonded_neighbours_Å": {"O103": "Hf55 2.02, Ru106 2.02", "H104": "C111 1.30", "Ru106": "O103 2.02, C115 2.09, C135 2.09, C136 2.10, C134 2.10, C133 2.11, C116 2.47", "C111": "H124 1.09, H104 1.30, C110 1.45, C112 1.45"}, "bader_charges_e": {"O103": -1.2, "H104": 0.35, "Ru106": 0.83, "C111": -0.13, "sum over the atoms from the gas": 0.18}, "gap_eV": {"r²SCAN+rVV10": 2.63, "HSE06-D3(BJ)": 3.71}, "dipole_e_Å": 0.52, "other_bonds_since_the_reactants": "Ru106–C110 and Ru106–C112 parted"}, {"state": "the path's end", "is": "a minimum", "energy_eV": -0.3, "lengths_Å": {"H104–C111": 1.09, "Ru106–O103": 2.06, "O103–H104": 2.55, "Ru106–C111": 2.83}, "bonded_neighbours_Å": {"O103": "Hf55 1.91, Ru106 2.06", "H104": "C111 1.09", "Ru106": "O103 2.06, 9 C at 2.11 to 2.52", "C111": "H104 1.09, H124 1.10, C112 1.50, C110 1.51"}, "bader_charges_e": {"O103": -1.2, "H104": 0.01, "Ru106": 0.95, "C111": 0.08, "sum over the atoms from the gas": 0.62}, "gap_eV": {"r²SCAN+rVV10": 3.03, "HSE06-D3(BJ)": 4.06}, "dipole_e_Å": 1.13}]}, {"sort": "loss of its chd to the gas", "equation": "Ru(cymene)(chd) → Ru(cymene)* + chd", "reacting_bonds": {"where_the_path's_search_began": "at an O atom bonded to three Hf", "bonds_to_form": ["Ru106–O83"], "bonds_to_break": ["Ru106–C133", "Ru106–C134", "Ru106–C135", "Ru106–C136"]}, "outcome": "Three saddles were found on the path. The product has a lower form, which a learned potential found and DFT relaxed, and the way to it wasn't calculated.", "doubts": ["Some of these results are doubtful; see the notes after them."], "values": [{"quantity": "barrier, from the bound molecule to the highest saddle", "eV": {"r²SCAN+rVV10": 3.3, "HSE06-D3(BJ)": 3.37, "optB88-vdW": 3.15, "rev-vdW-DF2": 3.23}, "agreement": "The slab's 4 methods with dispersion span 0.22 eV, or 7% of r²SCAN+rVV10's value."}, {"quantity": "energy of the highest saddle, from the reactants apart", "eV": {"r²SCAN+rVV10": 1.85, "HSE06-D3(BJ)": 1.6, "optB88-vdW": 1.55, "rev-vdW-DF2": 2.08}, "agreement": "The slab's 4 methods with dispersion agree on the sign, and span 0.53 eV, or 29% of r²SCAN+rVV10's value."}, {"quantity": "reaction energy with all the products on the surface, from the reactants apart", "eV": {"r²SCAN+rVV10": 1.46, "HSE06-D3(BJ)": 1.17, "optB88-vdW": 1.09, "rev-vdW-DF2": 1.64}, "agreement": "The slab's 4 methods with dispersion agree on the sign, and span 0.55 eV, or 38% of r²SCAN+rVV10's value."}, {"quantity": "reaction energy with the by-product in the gas, from the reactants apart", "eV": {"r²SCAN+rVV10": 2.0, "HSE06-D3(BJ)": 1.76, "optB88-vdW": 1.73, "rev-vdW-DF2": 2.08}, "agreement": "The slab's 4 methods with dispersion agree on the sign, and span 0.35 eV, or 18% of r²SCAN+rVV10's value."}, {"quantity": "the same, with the product in its settled form", "eV": {"r²SCAN+rVV10": 1.54, "HSE06-D3(BJ)": 1.37, "optB88-vdW": 1.27, "rev-vdW-DF2": 1.62}, "agreement": "The slab's 4 methods with dispersion agree on the sign, and span 0.35 eV, or 23% of r²SCAN+rVV10's value."}, {"quantity": "desorption energy of the by-product, which includes the surface's relaxation afterwards, with no barrier searched for", "eV": {"r²SCAN+rVV10": 0.55, "HSE06-D3(BJ)": 0.58, "optB88-vdW": 0.64, "rev-vdW-DF2": 0.44}, "agreement": "The slab's 4 methods with dispersion agree on the sign, and span 0.20 eV, or 36% of r²SCAN+rVV10's value."}], "notes": ["Where two minima follow each other on the path, the saddle between them wasn't located. They can differ in conformation or in bonding."], "states": [{"state": "saddle 3", "is": "a saddle", "energy_eV": 1.85, "lengths_Å": {"Ru106–O83": 2.13, "Ru106–C133": 3.41, "Ru106–C134": 2.83, "Ru106–C135": 3.83, "Ru106–C136": 4.83}, "angles_deg": {"C133–Ru106–O83": 122, "C134–Ru106–O83": 109, "C135–Ru106–O83": 109, "C136–Ru106–O83": 121}, "imaginary_wavenumber_per_cm": 44, "bonded_neighbours_Å": {"O83": "Ru106 2.13, Hf84 2.16, Hf64 2.20, Hf69 2.24", "Ru106": "C116 2.12, C110 2.16, C111 2.18, C112 2.19, C115 2.29, C113 2.39, O83 2.13", "C133": "H141 1.08, C134 1.35, C132 1.50", "C134": "H142 1.10, C133 1.35, C135 1.46", "C135": "H143 1.08, C136 1.34, C134 1.46", "C136": "H144 1.08, C135 1.34, C131 1.50"}, "bader_charges_e": {"O83": -1.34, "Ru106": 0.43, "C133": -0.03, "C134": -0.06, "C135": -0.02, "C136": -0.04}, "gap_eV": {"r²SCAN+rVV10": 1.02, "HSE06-D3(BJ)": 1.9}, "dipole_e_Å": 0.66}, {"state": "the path's end", "is": "a minimum", "energy_eV": 1.46, "lengths_Å": {"Ru106–O83": 2.01, "Ru106–C133": 4.41, "Ru106–C134": 4.54, "Ru106–C135": 5.95, "Ru106–C136": 5.73}, "bonded_neighbours_Å": {"O83": "Ru106 2.01, Hf69 2.18, Hf84 2.19, Hf64 2.21", "Ru106": "O83 2.01, C116 2.09, C110 2.12, C111 2.18, C112 2.19, C115 2.38, C113 2.44", "C133": "H141 1.08, C134 1.34, C132 1.50", "C134": "H142 1.09, C133 1.34, C135 1.46", "C135": "H143 1.08, C136 1.34, C134 1.46", "C136": "H144 1.09, C135 1.34, C131 1.50"}, "bader_charges_e": {"O83": -1.31, "Ru106": 0.42, "C133": -0.04, "C134": -0.05, "C135": -0.03, "C136": -0.04}, "gap_eV": {"r²SCAN+rVV10": 1.18, "HSE06-D3(BJ)": 2.17}, "dipole_e_Å": 0.51}, {"state": "the surface after the step", "is": "a minimum", "lengths_Å": {"Ru106–O83": 2.02}, "bonded_neighbours_Å": {"O83": "Ru106 2.02, Hf69 2.17, Hf84 2.19, Hf64 2.21", "Ru106": "O83 2.02, C116 2.08, C110 2.13, C111 2.18, C112 2.19, C115 2.36, C113 2.44"}, "bader_charges_e": {"O83": -1.31, "Ru106": 0.43}, "gap_eV": {"r²SCAN+rVV10": 1.19, "HSE06-D3(BJ)": 2.18}, "band_edges_from_the_vacuum_eV": {"r²SCAN+rVV10": {"highest_filled": -3.49, "lowest_empty": -2.3}, "HSE06-D3(BJ)": {"highest_filled": -3.88, "lowest_empty": -1.7}}, "dipole_e_Å": 0.51}, {"state": "the settled product", "bonded_neighbours_Å": {"O83": "Hf64 2.20, Hf84 2.21, Hf69 2.22, Ru106 2.20", "Ru106": "C116 2.15, C112 2.15, C111 2.16, C110 2.18, C113 2.29, C115 2.34, O83 2.20, O94 2.21"}, "bader_charges_e": {"O83": -1.33, "Ru106": 0.51}, "gap_eV": {"r²SCAN+rVV10": 2.01, "HSE06-D3(BJ)": 2.74}, "dipole_e_Å": 0.44}], "notes_on_the_results": {"doubts": ["In saddle 3 the molecule comes within 2.7 Å of its periodic image, so the values are those of a crowded layer."]}}], "rates": {"about": "Rates are by transition-state theory, from each named method's energies on r²SCAN+rVV10's structures, with a value for each temperature. The spread is the range of the methods' logarithms. rev-vdW-DF2 and optB88-vdW are close kin, so their agreement shows little. Gases are ideal, with their translation, rigid rotation, symmetry number and spin. Calculated vibrations are r²SCAN+rVV10's harmonic ones, of the whole molecule and of the surface's light atoms that it engages. A small imaginary one counts as real, and any under 50 cm⁻¹ is raised to that. Estimated vibrations come from a rule of ours, which turns a gas's rigid motions into soft vibrations and is fitted to calculated ones, so their prefactors are only typical ones. On 919 calculated states, most of them outside that fit, it misses the free energy's thermal part by 12% on average (about 13-fold in a rate at 280 °C), and by far more with bulky ligands, so it's shifted to match a like calculated state where there is one. Every site is taken to cover 0.2 nm², to match the calculated one, to ignore its neighbours and to trap each molecule that strikes it while it's empty. Desorption follows from that by detailed balance. “At once” marks a constant over kT/h, about 10¹³ s⁻¹, where this theory fails and no spread is given. A reaction's rate is how fast an unreacted site is converted for good, if that were its only reaction. A product can fall back until its by-product leaves, or until a further step uses it up, which is assumed to take a second. Only the time that a site spends unreacted is counted, so a rate can exceed that step's. The rate includes the wait for a molecule, so it can't exceed the collisions, and methods that all reach that limit may still differ on the barrier. Tunnelling, other conformers and a weakly bound molecule's free gliding are left out, so the spread isn't the whole error. These are single steps on an ideal face, and not rates of growth.", "celsius": [150, 250, 350, 450], "gas_pressure_Pa": 10, "log10_collisions_with_a_site_per_second": [4.2, 4.1, 4.1, 4.0], "the_whole_molecule": {"vibrations": "calculated", "entropy_of_adsorption_J_per_mol_K_at_250_C_and_1_bar": -205, "desorption": {"log10_prefactor_per_second_at_250_C": 18.6, "arrhenius_activation_energy_eV_at_250_C": {"r²SCAN+rVV10": 1.34, "rev-vdW-DF2": 1.06, "optB88-vdW": 1.5, "HSE06-D3(BJ)": 1.67, "ωB97M-V": 1.51}, "log10_rate_constant_per_second": {"r²SCAN+rVV10": [2.6, 5.7, 7.7, 9.2], "rev-vdW-DF2": [6.0, 8.4, 10.0, 11.2], "optB88-vdW": [0.7, 4.2, 6.5, 8.1], "HSE06-D3(BJ)": [-1.2, 2.6, 5.1, 7.0], "ωB97M-V": [0.6, 4.0, 6.4, 8.0], "spread": [7.2, 5.8, 4.9, 4.2]}}, "log10_share_of_sites_taken_if_it_did_not_react": {"r²SCAN+rVV10": [0.0, -1.6, -3.7, -5.2], "rev-vdW-DF2": [-1.8, -4.3, -6.0, -7.1], "optB88-vdW": [0.0, -0.3, -2.4, -4.1], "HSE06-D3(BJ)": [0.0, 0.0, -1.1, -2.9], "ωB97M-V": [0.0, -0.3, -2.3, -4.0], "spread": [1.8, 4.3, 4.9, 4.2]}}, "reactions": [{"equation": "O–H* + Ru(cymene)(chd) → O–Ru(cymene)(chd·H)*", "note": "By r²SCAN+rVV10 at 150 °C its product mostly falls back, so its rate rests on the assumed further step, and would be higher if that is quicker.", "vibrations": "calculated", "over_its_transition_state_from_the_bound_molecule": {"log10_prefactor_per_second_at_250_C": 11.9, "arrhenius_activation_energy_eV_at_250_C": {"r²SCAN+rVV10": 1.01, "rev-vdW-DF2": 0.99, "optB88-vdW": 1.03, "HSE06-D3(BJ)": 1.23, "ωB97M-V": 1.2}, "log10_rate_constant_per_second": {"r²SCAN+rVV10": [-0.1, 2.2, 3.8, 4.9], "rev-vdW-DF2": [0.1, 2.4, 3.9, 5.0], "optB88-vdW": [-0.3, 2.1, 3.6, 4.8], "HSE06-D3(BJ)": [-2.7, 0.1, 2.0, 3.4], "ωB97M-V": [-2.3, 0.4, 2.3, 3.6], "spread": [2.8, 2.3, 1.9, 1.6]}}, "log10_reverse_rate_constant_per_second": {"r²SCAN+rVV10": [6.1, 7.5, 8.5, 9.2], "rev-vdW-DF2": [6.9, 8.1, 9.0, 9.6], "optB88-vdW": [6.2, 7.6, 8.5, 9.2], "HSE06-D3(BJ)": [7.6, 8.7, 9.5, 10.0], "ωB97M-V": [5.8, 7.3, 8.3, 9.0], "spread": [1.8, 1.4, 1.2, 1.0]}, "log10_rate_of_first_reaching_its_product_per_site_per_second": {"r²SCAN+rVV10": [-0.1, 0.6, 0.1, -0.3], "rev-vdW-DF2": [-1.7, -1.9, -2.0, -2.1], "optB88-vdW": [-0.3, 1.7, 1.3, 0.7], "HSE06-D3(BJ)": [-2.7, 0.1, 0.9, 0.5], "ωB97M-V": [-2.3, 0.1, 0.0, -0.4], "spread": [2.6, 3.6, 3.3, 2.8]}, "log10_rate_per_site_per_second_if_it_were_the_only_reaction": {"r²SCAN+rVV10": [-6.2, -6.9, -8.4, -9.5], "rev-vdW-DF2": [-8.6, -10.0, -11.0, -11.7], "optB88-vdW": [-6.5, -5.9, -7.3, -8.5], "HSE06-D3(BJ)": [-10.3, -8.6, -8.6, -9.6], "ωB97M-V": [-8.1, -7.1, -8.3, -9.4], "spread": [4.1, 4.1, 3.7, 3.2]}}, {"equation": "O–H* + Ru(cymene)(chd) → O–Ru(chd)(cymene·H)*", "note": "By r²SCAN+rVV10 at 150 °C its product mostly falls back, so its rate rests on the assumed further step, and would be higher if that is quicker.", "vibrations": "calculated and estimated", "over_its_transition_state_from_the_bound_molecule": {"log10_prefactor_per_second_at_250_C": 11.9, "log10_rate_constant_per_second": {"r²SCAN+rVV10": [-5.5, -2.2, 0.1, 1.7], "rev-vdW-DF2": [-4.9, -1.7, 0.5, 2.1], "optB88-vdW": [-5.2, -1.9, 0.3, 1.9], "HSE06-D3(BJ)": [-10.4, -6.1, -3.2, -1.1], "ωB97M-V": [-13.4, -8.5, -5.3, -2.9], "spread": [8.5, 6.8, 5.8, 5.0]}}, "log10_rate_per_site_per_second_if_it_were_the_only_reaction": {"r²SCAN+rVV10": [-15.6, -14.5, -14.8, -15.0], "rev-vdW-DF2": [-16.8, -16.7, -16.6, -16.5], "optB88-vdW": [-15.2, -12.9, -13.2, -13.6], "HSE06-D3(BJ)": [-20.7, -17.0, -15.6, -15.7], "ωB97M-V": [-19.2, -16.1, -15.8, -15.9], "spread": [5.5, 4.1, 3.4, 2.9]}}, {"equation": "Ru(cymene)(chd) → Ru(cymene)* + chd", "vibrations": "calculated and estimated", "over_its_transition_state_from_the_bound_molecule": {"log10_prefactor_per_second_at_250_C": 11.9, "log10_rate_constant_per_second": {"r²SCAN+rVV10": [-26.9, -19.4, -14.4, -10.8], "rev-vdW-DF2": [-26.1, -18.8, -13.9, -10.3], "optB88-vdW": [-25.1, -18.1, -13.2, -9.8], "HSE06-D3(BJ)": [-27.7, -20.1, -15.0, -11.3], "spread": [2.6, 2.0, 1.8, 1.5]}}, "log10_rate_per_site_per_second_if_it_were_the_only_reaction": {"r²SCAN+rVV10": [-26.9, -21.0, -18.1, -15.9], "rev-vdW-DF2": [-28.0, -23.2, -19.9, -17.5], "optB88-vdW": [-25.2, -18.4, -15.6, -13.8], "HSE06-D3(BJ)": [-27.7, -20.1, -16.1, -14.2], "spread": [2.8, 4.8, 4.3, 3.7]}}]}, "run_times": ["placing of the adsorbate's starts, by geometry alone: 8 s on 4 vCPUs (Intel Xeon).", "relaxations with a learned potential, and not DFT, 2 runs (144 atoms): 2 to 60 s each on one shared H100.", "anneals by molecular dynamics, and relaxations with a learned potential, and not DFT, 4 runs (130 to 144 atoms): 19 to 73 s each on one shared H100.", "search for poses with the learned potential PET-MAD-S 1.6.0 and D3 (144 atoms): 1,754 s on 16 vCPUs (AMD EPYC).", "r²SCAN+rVV10 relaxation, with the learned potential PET-MAD choosing the steps, 14 runs (105 to 144 atoms): 51 to 472 s each on 16 vCPUs (AMD EPYC, Intel Xeon).", "r²SCAN+rVV10 single point, with a search for lower electronic states, 31 runs (105 to 144 atoms): 91 to 1,850 s each on 16 vCPUs (AMD EPYC, Intel Xeon).", "r²SCAN+rVV10 relaxation of a molecule in the DFT code, with the learned potential PET-MAD choosing the steps (39 atoms): 61 s on 16 vCPUs (AMD EPYC).", "r²SCAN+rVV10 single point of a molecule in the DFT code, with a search for lower electronic states (39 atoms): 84 s on 16 vCPUs (AMD EPYC).", "search for the step's paths with the learned potential PET-MAD and D3(BJ), 3 runs (144 atoms): 5,084 to 9,184 s each on 32 vCPUs (AMD EPYC).", "first guesses at the step's saddles with the learned potential PET-MAD and D3(BJ), 3 runs (144 atoms): 505 to 607 s each on 16 vCPUs (AMD EPYC).", "searches for saddles and their ends with a learned potential, and not DFT, 9 runs (144 atoms): 15 to 624 s each on one shared H100.", "turning groups about their bonds, with no energies, 3 runs: 2 s each on 4 vCPUs (AMD EPYC).", "checks of the proposed structures with the learned potential PET-MAD and D3(BJ), 3 runs (144 atoms): 568 to 1,021 s each on 8 vCPUs (AMD EPYC).", "r²SCAN+rVV10 search for saddles and their ends in the DFT code, with the learned potential PET-MAD choosing the steps, 3 runs (144 atoms): 1,501 to 18,712 s each on 32 vCPUs (AMD EPYC, Intel Xeon).", "rev-vdW-DF2 single point of a molecule in the DFT code, with a search for lower electronic states (39 atoms): 70 s on 16 vCPUs (Intel Xeon).", "optB88-vdW single point of a molecule in the DFT code, with a search for lower electronic states (39 atoms): 42 s on 16 vCPUs (AMD EPYC).", "HSE06-D3(BJ) single point of a molecule in the DFT code, with a search for lower electronic states (39 atoms): 14 s on one H200.", "ωB97M-V single point of a molecule in the DFT code, with a search for lower electronic states (39 atoms): 25 s on one H200.", "rev-vdW-DF2 single point, with a search for lower electronic states, 3 runs (105 to 144 atoms): 53 to 153 s each on 16 vCPUs (AMD EPYC, Intel Xeon).", "optB88-vdW single point, with a search for lower electronic states, 3 runs (105 to 144 atoms): 46 to 138 s each on 16 vCPUs (AMD EPYC, Intel Xeon).", "HSE06-D3(BJ) single point, with a search for lower electronic states (105 atoms): 24 s on one H200.", "ωB97M-V single point, with a search for lower electronic states (105 atoms): 50 s on one H200.", "rev-vdW-DF2 single points on 4 structures in the DFT code, with a search for lower electronic states (144 atoms): 331 s on 16 vCPUs (AMD EPYC).", "optB88-vdW single points on 4 structures in the DFT code, with a search for lower electronic states (144 atoms): 313 s on 16 vCPUs (AMD EPYC).", "HSE06-D3(BJ) single points on 4 structures in the DFT code, with a search for lower electronic states (144 atoms): 5,898 s on 16 vCPUs (Intel Xeon).", "ωB97M-V single points on 4 structures in the DFT code, with a search for lower electronic states (144 atoms): 12,963 s on 16 vCPUs (Intel Xeon).", "r²SCAN+rVV10 search for saddles and their ends in the DFT code, with the learned potential PET-MAD choosing the steps, 2 runs (144 atoms): 4,685 to 14,032 s each on 16 vCPUs (AMD EPYC, Intel Xeon).", "rev-vdW-DF2 single points on 5 structures in the DFT code, with a search for lower electronic states (144 atoms): 348 s on 16 vCPUs (AMD EPYC).", "optB88-vdW single points on 5 structures in the DFT code, with a search for lower electronic states (144 atoms): 973 s on 16 vCPUs (Intel Xeon).", "HSE06-D3(BJ) single points on 5 structures in the DFT code, with a search for lower electronic states (144 atoms): 9,486 s on 16 vCPUs (Intel Xeon).", "ωB97M-V single points on 5 structures in the DFT code, with a search for lower electronic states (144 atoms): 14,598 s on 16 vCPUs (AMD EPYC).", "r²SCAN+rVV10 relaxation of a molecule in the DFT code, with the learned potential PET-MAD choosing the steps (14 atoms): 49 s on 8 vCPUs (Intel Xeon).", "r²SCAN+rVV10 single point of a molecule in the DFT code, with a search for lower electronic states (14 atoms): 93 s on 8 vCPUs (Intel Xeon).", "HSE06-D3(BJ) single point, with a search for lower electronic states, 2 runs (130 to 144 atoms): 661 to 799 s each on 16 vCPUs (AMD EPYC, Intel Xeon).", "ωB97M-V single point, with a search for lower electronic states, 2 runs (130 to 144 atoms): 4,267 to 8,105 s each on 16 vCPUs (Intel Xeon).", "rev-vdW-DF2 single point of a molecule in the DFT code, with a search for lower electronic states (14 atoms): 45 s on 8 vCPUs (Intel Xeon).", "optB88-vdW single point of a molecule in the DFT code, with a search for lower electronic states (14 atoms): 37 s on 8 vCPUs (Intel Xeon).", "HSE06-D3(BJ) single point of a molecule in the DFT code, with a search for lower electronic states (14 atoms): 47 s on 8 vCPUs (Intel Xeon).", "rev-vdW-DF2 single points on 6 structures in the DFT code, with a search for lower electronic states (144 atoms): 1,041 s on 16 vCPUs (AMD EPYC).", "optB88-vdW single points on 6 structures in the DFT code, with a search for lower electronic states (144 atoms): 2,331 s on 16 vCPUs (AMD EPYC).", "HSE06-D3(BJ) single points on 6 structures in the DFT code, with a search for lower electronic states (144 atoms): 19,771 s on 16 vCPUs (Intel Xeon).", "r²SCAN+rVV10 force constants by finite differences in the DFT code, 20 runs (39 to 144 atoms): 222 to 3,132 s each on 16 vCPUs (AMD EPYC, Intel Xeon)."]}